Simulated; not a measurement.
{"what": "Modifying a surface, as before an etch: added Cl, on bare Si(111), with adatoms and rest atoms (2×2)", "coverage": "12 Cl atoms in the cell, which is 7.8 per nm², or 1 for each (1×1) cell of the unreconstructed face", "series": "The coverage changes, through 2, 4, 6, 8, 12, 16, 18 and 24 in the cell.", "method": "Plane-wave PAW DFT in our DFT code, with a smooth cutoff centred on 570 eV, a Γ-centred 3×3 mesh, a dipole correction, and Gaussian smearing of 0.02 eV, extrapolated to zero. Slabs and gases were relaxed in r²SCAN+rVV10. RPBE, rev-vdW-DF2 and HSE06 are single points on the r²SCAN+rVV10 structures and lattice, and of those only rev-vdW-DF2 has dispersion. The cell keeps the untreated lattice, so a modified layer can be strained. Energies have no zero-point, thermal or spin–orbit terms, and none is a barrier. Each slab's energy had a search for lower electronic states, spin-polarised ones included (a lighter one in HSE06). Each gas is the lowest of a few shapes, in each functional's own lowest spin, which needn't be the measured ground state.", "starting_surface": "H₁₂Si₇₅, over 153.5 Å². The slab was cut from the bulk crystal, with 3 bilayers, adatoms on T4 sites and an H-capped back. The lowest bilayer and its H are held. The (2×2) pattern is a model of the real face's larger 7×7 reconstruction.", "search": "Basin hopping with short anneals, on the learned potentials PET-MAD-XS and PET-MAD-S (1.6), which have no spin, tried 10,646 structures, with the added atoms on the surface, in its bonds and beneath it. From the lowest, 200 more were tried on another learned potential. The lowest structures on like materials, at a neighbouring coverage (after a further search) and with other added elements were also tried here, first on a learned potential. The surface's own atoms could move, but none was added or lost. A structure didn't count if a molecule had come off, if two like added atoms had bonded, if one lay among the held atoms, or if it stood over 6 Å above the starting top. DFT calculated 19 of them and relaxed 4, with PET-MAD-S choosing the optimiser's steps. The lowest in this cell needn't be the real surface's form, nor one that it can reach.", "known_errors": "This kind's check against measurements passed for structures, and missed for energies and levels. In r²SCAN+rVV10, 25 bond lengths of adatoms on metals, Si and Ge were off by a mean 1.3% (0.03 Å), and the commonest site was right in all 30 layers, though for I on Ni(100) the lowest structure was a rebuilt one, and not the measured overlayer. It overbound H, O, Cl and I on metals by a mean 12% of the bond to the free atom (0.41 eV in 14 cases, against a mark of 8%), and by 28% in the four with a halogen. On those 14, rev-vdW-DF2 erred by 12% and RPBE by 5%. They take the lowest calculated coverage, which can be below the measured one. In r²SCAN+rVV10, eight changes of a work function, ionisation energy or electron affinity were off by a mean 38% (0.51 eV, against a mark of 25%), and 11 of 12 measured signs were right. The largest error was 87% (2.6 eV), for O on diamond, where the search found a rebuilt layer that the real surface needn't have. No binding energy was checked on a semiconductor. Against nine measured enthalpies of reactions among main-group gases, the bare electronic energies were off by a mean 2% (0.16 eV) in r²SCAN+rVV10, 8% in RPBE, 5% in rev-vdW-DF2 and 2% in HSE06. Against four of tungsten's fluorides, which also lack spin–orbit coupling, r²SCAN+rVV10 overbound by a mean 7% (0.9 eV). Removal energies haven't been checked against measurements, and aren't etch rates. They can jump by several eV between coverages, with how well the hole heals. Of about 1,600 whose remaining atoms another calculation also reached, a fifth were over 10% lower with the rest in its lowest known form. RPBE's removal energies can be far below the others'. In one test each on Si, TiN and HfO₂, relaxing the slabs in RPBE at its own volume raised them by 1, 5 and 19% (up to 0.65 eV), which closed under a fifth of that difference. A second search, twice as hard and from another seed, ended over 0.05 eV a cell above or below the first in 3 of 78 plain overlayers, and in 33 of 76 rebuilt layers. Those 33 differed by a median 3% of the mean reaction energy (0.04 eV), and four by over 10%. On the same structures and one k-point, VASP differed from our DFT code by a mean 0.7% in both 173 reaction energies (0.01 eV) and 100 removal energies (0.03 eV). Lower structures can still have been missed. A rebuilt layer's shift of levels depends on the structure that its search ended in, which all the methods share. In 76 such layers a second search moved it by a mean 22% (0.24 eV) in r²SCAN+rVV10, and by up to 2 eV, with a change of sign. It moved 78 plain overlayers' shifts by a mean 4%, and seven of those by 0.05 to 0.5 eV.", "lowest_structure_in_r²SCAN+rVV10": "Back bonds broken in the cell: 10. Added atoms that lie beneath a neighbour: 0. Atoms other than H, N, O, S and halogens that lie over 1.2 Å from the starting places that they best match: 3 Si (up to 5.4 Å). New bonds among the surface's own atoms: 4 Si–Si.", "reaction_energies_eV (negative is downhill)": [{"reaction": "1/2 Cl₂(g) → Cl(surface)", "mean_from_the_starting_surface": {"r²SCAN+rVV10": -2.72, "RPBE": -2.2, "rev-vdW-DF2": -2.5, "HSE06": -2.54}, "methods_on_its_sign": "they agree", "mean_from_8_to_12_in_the_cell": {"r²SCAN+rVV10": -2.66, "RPBE": -2.1, "rev-vdW-DF2": -2.42, "HSE06": -2.44}}, {"reaction": "Cl(g) → Cl(surface)", "mean_from_the_starting_surface": {"r²SCAN+rVV10": -4.03, "RPBE": -3.5, "rev-vdW-DF2": -3.92, "HSE06": -3.84}, "methods_on_its_sign": "they agree"}, {"reaction": "HCl(g) → Cl(surface) + 1/2 H₂(g)", "mean_from_the_starting_surface": {"r²SCAN+rVV10": -1.76, "RPBE": -1.3, "rev-vdW-DF2": -1.64, "HSE06": -1.56}, "methods_on_its_sign": "they agree"}], "taking_off_an_atom": {"about": "The energy to take one atom of the surface into the gas, alone or with ligands from within 5 Å. PET-MAD-S ranked up to 12 unlike atoms that have enough within that reach, mostly with only their own and the nearest others, and DFT relaxed what the easiest of those left behind. That had no further search, so each value is an upper bound on its reaction's energy in this cell. A lone atom was taken from a modified site. Bonds and moves are net changes, since a like atom can drop into the hole. Only these products were tried.", "from_this_surface": [{"leaves_as": "SiCl(g)", "its_unpaired_electrons_in_r²SCAN+rVV10": 1, "energy_eV": {"r²SCAN+rVV10": 4.41, "RPBE": 3.52, "rev-vdW-DF2": 4.1, "HSE06": 4.07}, "methods_on_the_sign": "they agree", "bonds_cut": {"Si–Si": 3}, "net_bonds_gained_by_the_rest": {"Si–Si": 1}, "its_ligands": "It had 1 of its 1 ligand already.", "atoms_tried": 6, "largest_move_of_the_rest_Å": 2.21}, {"leaves_as": "SiCl₂(g)", "its_unpaired_electrons_in_r²SCAN+rVV10": 0, "energy_eV": {"r²SCAN+rVV10": 3.74, "RPBE": 2.44, "rev-vdW-DF2": 3.1, "HSE06": 3.23}, "methods_on_the_sign": "they agree", "bonds_cut": {"Si–Si": 3, "Si–Cl": 1}, "net_bonds_gained_by_the_rest": {"Si–Si": 1}, "its_ligands": "It had 1 of its 2 ligands, and took 1 from other atoms.", "atoms_tried": 6, "largest_move_of_the_rest_Å": 1.28}, {"leaves_as": "SiCl₄(g)", "its_unpaired_electrons_in_r²SCAN+rVV10": 0, "energy_eV": {"r²SCAN+rVV10": 3.66, "RPBE": 2.19, "rev-vdW-DF2": 3.29, "HSE06": 3.11}, "methods_on_the_sign": "they agree", "bonds_cut": {"Si–Si": 3, "Si–Cl": 3}, "net_bonds_gained_by_the_rest": {"Si–Si": 1}, "its_ligands": "It had 1 of its 4 ligands, and took 3 from other atoms.", "atoms_tried": 4, "largest_move_of_the_rest_Å": 1.46}], "from_the_starting_surface": [{"leaves_as": "Si(g)", "its_unpaired_electrons_in_r²SCAN+rVV10": 2, "energy_eV": {"r²SCAN+rVV10": 5.23, "RPBE": 4.85, "rev-vdW-DF2": 5.2, "HSE06": 5.11}, "methods_on_the_sign": "they agree", "bonds_cut": {"Si–Si": 4}, "atoms_tried": 5, "largest_move_of_the_rest_Å": 0.53}]}, "the_modified_layer": {"about": "All in r²SCAN+rVV10, as means over each group. For the surface's own atoms, two numbers are the values before and after the modification. Bonds are judged by distance. A back bond joins two of the starting surface's atoms, other than H and terminal groups, and counts as broken once it's 25% longer or another atom has gone into it. ICOHP (more negative for a stronger covalent bond, and not a bond energy) and the bond order ICOBI come from our DFT code's own, still provisional projection, and compare only between bonds of the same elements. Bader's charges are left out where their basins are in doubt. Löwdin's depend on the projection, and show only trends.", "added_atoms": [{"atoms": "12 Cl, bonded to 1 Si", "height_over_those_Å": 1.97, "Bader_charge_e": -0.76, "Löwdin_charge_e": -0.19, "Cl–Si": {"length_Å": 2.061, "ICOHP_eV": -7.18, "ICOBI": 0.91}}], "lowest_and_highest_added_atom_over_the_starting_top_Å": [0.88, 2.66], "mean_distance_to_the_nearest_like_added_atom_Å": {"Cl": 3.84}, "the_surface's_atoms": [{"atoms": "12 Si, bonded to 1 Cl of the added atoms", "rise_Å": 0.22, "Bader_charge_e": [0.01, 0.7], "change_of_Löwdin_charge_e": 0.33, "back_bonds_an_atom": {"before": 3.8, "kept": 2.4, "broken": 1.4, "new": {"Si": 0.6}}, "kept_back_bonds": {"to": "Si", "length_Å": [2.394, 2.347], "ICOHP_eV": [-5.07, -5.54], "ICOBI": [0.891, 0.899]}}], "broken_back_bonds_in_the_cell": 10}, "levels_eV": {"about": "The edges are the highest filled and lowest empty levels on the mesh, from the vacuum over the top face. The whole slab's are often states of its untreated back, so the upper half's take only levels with a third or more of their weight above about the starting slab's middle, and can jump by 1 eV or more as a level crosses that share. They are a thin slab's, which may be surface states, and aren't the bulk's ionisation energy or electron affinity.", "edges": {"r²SCAN+rVV10": {"before": {"whole_slab": [-5.07, -4.35], "upper_half": [-5.07, -4.35]}, "after": {"whole_slab": [-5.94, -4.72], "upper_half": [-5.94, -4.72]}}, "HSE06": {"before": {"whole_slab": [-5.21, -4.15], "upper_half": [-5.21, -4.15]}, "after": {"whole_slab": [-6.27, -4.63], "upper_half": [-6.27, -4.63]}}}, "rise_of_the_vacuum_level_over_the_held_atoms'_potential": {"r²SCAN+rVV10": 0.82, "RPBE": 0.81, "rev-vdW-DF2": 0.84, "HSE06": 0.98}}, "other_structures": {"others_that_r²SCAN+rVV10_relaxed_to_within_0.01_to_0.2_eV_a_cell": 2}, "structure": {"about": "Relaxed in r²SCAN+rVV10, in Cartesian Å, and without its 60 deepest atoms.", "cell": [[13.315, 0.0, 0.0], [-6.657, 11.531, 0.0], [0.0, 0.0, 29.0]], "added": ["Cl -4.27 7.40 14.39", "Cl 5.22 9.61 14.39", "Cl 2.38 0.29 14.39", "Cl -1.10 1.90 12.61", "Cl -1.13 9.61 12.61", "Cl 5.56 5.79 12.61", "Cl 2.26 11.51 12.61", "Cl 5.51 1.90 12.61", "Cl 2.22 3.80 12.61", "Cl -1.15 5.79 12.61", "Cl 8.87 3.89 12.61", "Cl 2.26 7.71 12.61"], "others": ["Si -4.87 8.43 12.73", "Si 6.40 9.61 12.73", "Si -4.87 10.79 12.73", "Si -4.45 7.71 10.55", "Si 5.58 9.61 10.55", "Si -4.45 11.51 10.55", "Si 2.23 11.53 10.54", "Si 5.54 1.92 10.54", "Si -1.12 5.77 10.54", "Si 2.22 3.84 10.54", "Si 8.88 3.85 10.54", "Si 2.23 7.69 10.54", "Si -1.11 1.92 10.54", "Si -1.11 9.61 10.54", "Si 5.55 5.77 10.54", "Si 7.77 1.92 9.78", "Si 1.11 5.77 9.78", "Si 7.77 5.78 9.78", "Si -2.23 11.53 9.78", "Si 1.11 1.91 9.78", "Si 4.45 11.52 9.78", "Si -2.23 7.69 9.78", "Si 4.45 7.70 9.78", "Si -2.22 3.84 9.78", "Si 1.11 9.61 9.78", "Si 4.44 3.85 9.78", "Si -5.55 9.61 9.66"]}, "run_times": ["r²SCAN+rVV10 relaxation of the starting surface in our DFT code, with other functionals' single points (87 atoms): 509 s on 16 vCPUs (AMD EPYC).", "r²SCAN+rVV10 relaxations of a gas in our DFT code, with other functionals' single points, 8 runs (1 to 5 atoms): 29 to 470 s each on 8 vCPUs (AMD EPYC).", "r²SCAN+rVV10 relaxations with the treatment undone, in our DFT code (87 atoms): 231 s on 16 vCPUs (Intel Xeon 6975P-C).", "r²SCAN+rVV10 relaxations of the surfaces that products leave behind, in our DFT code, with other functionals' single points (86 atoms): 1,273 s on 16 vCPUs (AMD EPYC).", "HSE06 single points in our DFT code, from r²SCAN+rVV10's states, 2 runs (87 to 99 atoms): 68 to 116 s each on one H100.", "basin hopping on the learned potentials PET-MAD-XS and PET-MAD-S (1.6), 3 runs (99 atoms): 1,534 to 2,222 s each on 16 vCPUs (AMD EPYC, Intel Xeon).", "random changes to structures, with no calculation: 7 s on 4 vCPUs (Intel Xeon).", "relaxations with a learned potential, and not DFT, 7 runs (99 atoms): 1 to 33 s each on one shared H100.", "r²SCAN+rVV10 relaxations of a coverage's candidates in our DFT code, with other functionals' single points (99 atoms): 1,678 s on 16 vCPUs (AMD EPYC).", "r²SCAN+rVV10 relaxations of the surfaces that products leave behind, in our DFT code, with other functionals' single points (97 atoms): 6,484 s on 32 vCPUs (Intel Xeon).", "a look for atoms to remove, on the learned potential PET-MAD-S (1.6): 44 s on 32 vCPUs (AMD EPYC 9755)."]}